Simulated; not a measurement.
{"formula": "CaLaFeO4", "space_group": "C222_1", "property": "band gap", "method": {"name": "HSE06, without phonons or spin–orbit coupling", "program": "dft", "known_error": "In our tests on 44 magnetic insulators of 3d metals, HSE06 missed the measured gap, mostly an edge of absorption, by 0.7 eV on average, and was usually too wide."}, "notes": ["Excitations within a partly filled d shell can absorb light far below this gap.", "Coordinates of k are in the reciprocal axes of the conventional cell.", "The remaining notes are on the crystal's structure and ground state.", "r²SCAN+U can choose the wrong magnetic order, or give one to a crystal that really has none."], "values": {"band_gap_eV": 3.53, "gap_type": "direct", "valence_top_at": "zone-boundary point k = (0, 0, 0.5)", "conduction_bottom_at": "zone-boundary point k = (0, 0, 0.5)", "least_direct_gap_eV": 3.53, "sizes_of_the_largest_moments_within_atomic_spheres_μB": {"Fe": 3.91, "O": 0.12}}, "structure": {"cell": {"a": 5.417, "b": 12.479, "c": 5.417}, "sites": [["Ca", "4b", 0, 0.1033, 0.25], ["La", "4b", 0, 0.3913, 0.25], ["Fe", "4b", 0, 0.7544, 0.25], ["O", "4b", 0, 0.5784, 0.25], ["O", "4b", 0, 0.9196, 0.25], ["O", "8c", 0.2149, 0.2438, 0.4641]], "relaxed_in": "r²SCAN+U (U = 2.5 eV on Fe)", "starting_structure": "a calculated one from the Materials Project"}, "ground_state": {"method": "r²SCAN+U", "program": "dft", "energy_above_hull_meV_per_atom": 66, "band_gap_eV": 2.55, "magnetic_order": "antiferromagnetic"}, "run_times": {"this_property": ["HSE06 single point with band energies (14 atoms, 36 k-points, bands at 3 k-points, spin-polarised): 37 s on 16 vCPUs (AMD EPYC)."]}}